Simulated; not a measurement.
{"formula": "LaYO3", "space_group": "Imma", "property": "Seebeck coefficient against doping and temperature", "of": {"carriers": "electrons"}, "method": {"name": "Boltzmann equation at a constant relaxation time, on r²SCAN's bands with spin–orbit coupling", "program": "The DFT code and BoltzTraP2 26.3.1", "known_error": "In our only tests with gaps over 1 eV in r²SCAN, on three oxides and TiCoSb, whose gaps reach 2.2 eV, it fell short of all 14 measured coefficients, typically by a third."}, "notes": ["BoltzTraP2 interpolated the bands from 138 k-points that symmetry leaves distinct, and misses further points near the edges by about 2 meV.", "Each mass is that of one parabolic band with as many electrons and the same conductivity or Seebeck coefficient.", "The values without an axis are for grains of all orientations side by side.", "While one sign of carrier conducts, the coefficient depends on how the relaxation time changes with energy, and not on its length. The second set of values has scattering in proportion to the density of states, which in doped crystals missed measurements by more, nearly always falling short, and sometimes had the wrong sign.", "The highest power factor is sought among the dopings of 10¹⁷ to 10²¹ per cm³ that give the coefficient the carriers' own sign, and leave the Fermi level within 0.5 eV of the gap.", "Doping only moves the Fermi level in the static crystal's bands, which is crude at 10²¹ per cm³. Phonon drag and polarons are left out, and whether the crystal can be so doped or so heated isn't calculated.", "The remaining notes are on the crystal's structure and ground state.", "The gap in r²SCAN is typically 20 to 30% too narrow, by our tests."], "caution": "The crystal's structure or ground state is in some doubt; see the notes after the results.", "values": {"net_doping_per_cm3": [1e+18, 1e+19, 1e+20, 1e+21], "seebeck_coefficient_microvolt_per_K": {"300 K": [-507, -312, -138, -43], "600 K": [-610, -413, -225, -83], "900 K": [-677, -479, -286, -121]}, "seebeck_coefficient_with_scattering_by_density_of_states_microvolt_per_K": {"300 K": [-444, -251, -86, -3], "600 K": [-539, -342, -155, -14], "900 K": [-601, -404, -210, -43]}, "seebeck_coefficient_by_axis_microvolt_per_K": {"a": {"300 K": [-497, -302, -129, -44], "600 K": [-602, -405, -219, -98], "900 K": [-684, -487, -296, -148]}, "b": {"300 K": [-510, -315, -141, -43], "600 K": [-613, -415, -226, -80], "900 K": [-676, -478, -284, -115]}, "c": {"300 K": [-507, -312, -138, -40], "600 K": [-608, -411, -222, -79], "900 K": [-675, -477, -283, -120]}}, "conductivity_over_relaxation_time_1e18_per_ohm_m_s": {"300 K": [0.028, 0.28, 2.6, 18], "600 K": [0.024, 0.24, 2.3, 16], "900 K": [0.018, 0.18, 1.7, 12]}, "conductivity_over_relaxation_time_by_axis_1e18_per_ohm_m_s": {"a": {"300 K": [0.015, 0.15, 1.3, 7.7], "600 K": [0.011, 0.11, 1.0, 7.1], "900 K": [0.0085, 0.085, 0.81, 6.0]}, "b": {"300 K": [0.056, 0.55, 5.2, 38], "600 K": [0.048, 0.47, 4.5, 32], "900 K": [0.036, 0.36, 3.5, 25]}, "c": {"300 K": [0.015, 0.15, 1.4, 9.1], "600 K": [0.012, 0.12, 1.2, 7.9], "900 K": [0.0092, 0.091, 0.88, 6.2]}}, "fermi_level_above_the_conduction_band_bottom_eV": {"300 K": [-0.09, -0.02, 0.06, 0.24], "600 K": [-0.24, -0.12, 0.02, 0.21], "900 K": [-0.42, -0.25, -0.06, 0.17]}, "conductivity_mass_in_electron_masses": {"300 K": [0.99, 1.0, 1.1, 1.5], "600 K": [1.2, 1.2, 1.3, 1.8], "900 K": [1.6, 1.6, 1.6, 2.3]}, "seebeck_mass_in_electron_masses": {"300 K": [1.1, 1.1, 1.2, 1.4], "600 K": [1.2, 1.2, 1.3, 1.4], "900 K": [1.4, 1.4, 1.4, 1.5]}, "highest_power_factor_over_relaxation_time_1e10_W_per_m_K2_s": {"300 K": 5.0, "600 K": 13, "900 K": 20}, "doping_at_that_power_factor_per_cm3": {"300 K": 1e+20, "600 K": 3e+20, "900 K": 5e+20}, "seebeck_coefficient_at_that_power_factor_microvolt_per_K": {"300 K": -129, "600 K": -142, "900 K": -165}, "gap_of_these_bands_eV": 4.34}, "structure": {"cell": {"a": 6.009, "b": 8.673, "c": 5.939}, "sites": [["La", "4e", 0, 0.25, 0.47], ["Y", "4a", 0, 0, 0], ["O", "4e", 0, 0.25, 0.8606], ["O", "8g", 0.25, 0.0808, 0.25]], "relaxed_in": "r²SCAN", "starting_structure": "a calculated one from the Alexandria database"}, "ground_state": {"method": "r²SCAN", "program": "dft", "energy_above_hull_meV_per_atom": 53, "magnetic_order": "none"}, "notes_on_the_results": {"notes": ["The bands have a gap of 4.34 eV, against a gap of 4.34 eV without spin–orbit coupling. r²SCAN puts empty f bands too low and filled ones too high, so these results would be unreliable if the narrow f bands of La lay near a band edge, which this calculation doesn't tell.", "Within 0.3 eV of their bottom, the conduction bands have minima at Γ (one valley).", "The remaining notes are on the crystal's structure and ground state.", "Another structure of this formula, one from the Materials Project in space group Pnma, lies 37 meV per atom below the crystal."]}, "run_times": {"this_property": ["r²SCAN+SOC single point with band energies, 3 runs (10 atoms, 72 k-points): from 10 s (bands at 48 k-points) to 12 s (bands at 87 k-points) on 16 vCPUs (AMD EPYC), summing to 32 s.", "BoltzTraP2, band interpolation and Boltzmann transport (10 atoms, 18 bands, 138 irreducible k-points): 11 s on 4 vCPUs (AMD EPYC).", "BoltzTraP2, band interpolation and search for valleys (10 atoms, 18 bands, 138 irreducible k-points): 3 s on 4 vCPUs (AMD EPYC).", "Together these used 9.5 vCPU-minutes."]}}